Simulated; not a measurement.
{"formula": "PdVS2", "space_group": "P-6m2", "property": "relaxed structure and formation energy", "method": {"name": "r²SCAN", "program": "dft", "known_error": "On compounds other than oxides and halides in our tests, it missed measured formation enthalpies by 0.06 eV per atom and volumes by 1.6% on average. Its competing phases and elements may have used any of our builds. Put on one zero, their energies agreed within 0.13 meV per atom in nine of ten, but about one magnetic run in fifty ended in another state."}, "notes": ["A learned potential took the relaxation's first steps, and DFT finished it. No distortion of lower symmetry was looked for, except any that an order of spins or orbitals brings, so the crystal may be unstable against one.", "The hull is built from a list of measured and predicted phases of these elements, in the same method. Most of those were relaxed by a learned potential and then loosely by DFT, which in a few left the potential's cell as it was.", "In our tests the cohesive energies of 22 transition metals missed by 0.4 eV per atom on average, and a compound carries its elements' errors in proportion.", "The states at the Fermi level are averaged over about 0.1 eV.", "The formation energy is relative to fcc Pd (ferromagnetic in r²SCAN, unlike the real metal; the moments lower that metal by about 10 meV per Pd atom), bcc V and orthorhombic S₈."], "caution": "Some of these results are doubtful; see the notes after them.", "values": {"formation_energy_eV_per_atom": -0.823, "energy_above_hull_meV_per_atom": 100, "cohesive_energy_eV_per_atom": 4.49, "band_gap_eV": 0.0, "states_at_fermi_level_per_eV_per_atom": 0.59, "unenhanced_sommerfeld_coefficient_mJ_per_K2_per_mol_of_atoms": 1.39, "density_g_per_cm3": 5.78, "volume_Å3_per_atom": 15.92, "magnetic_order": "none", "dimensions_of_bonding": 3, "is_polar": false, "nearest_neighbours_Å": {"Pd–S": 2.29, "V–S": 2.32}, "neighbours": {"Pd": "2 S at 2.29 Å (180° apart)", "V": "6 S at 2.32 Å and 6 V at 3.13 Å [VS₆ trigonal prism]", "S": "1 Pd at 2.29 Å and 3 V at 2.32 Å"}, "shortest_distances_of_other_pairs_Å": {"Pd–Pd": 3.13}, "lowest_mixture_of_other_formulas": [{"formula": "V3S4", "space_group": "C2/m", "share_of_atoms": 0.583, "formation_energy_eV_per_atom": -1.304, "structure_is_from": "the Materials Project"}, {"formula": "Pd16S7", "space_group": "I-43m", "share_of_atoms": 0.213, "formation_energy_eV_per_atom": -0.315, "structure_is_from": "the Materials Project"}, {"formula": "PdS", "space_group": "P4_2/m", "share_of_atoms": 0.204, "formation_energy_eV_per_atom": -0.467, "structure_is_from": "the Materials Project"}], "energy_above_that_mixture_meV_per_atom": 100}, "structure": {"cell": {"a": 3.129, "c": 7.508}, "sites": [["Pd", "1a", 0, 0, 0], ["V", "1d", "1/3", "2/3", 0.5], ["S", "2g", 0, 0, 0.3052]], "relaxed_in": "r²SCAN", "before_relaxation": {"source": "a calculated one from the Alexandria database", "space_group": "P-6m2", "cell": {"a": 3.127, "c": 7.571}, "sites": [["Pd", "1a", 0, 0, 0], ["V", "1d", "1/3", "2/3", 0.5], ["S", "2g", 0, 0, 0.3049]]}}, "notes_on_the_results": {"notes": ["Through its 6 S, V shares edges with 6 V. That count leaves out Pd.", "Another structure of this formula, one from OQMD in space group P6_3/mmc, lies 8 meV per atom below the crystal. That structure has a formation energy of −0.831 eV per atom and 15.9 Å³ per atom, and is listed with 8 atoms in its primitive cell. On its own mesh of k-points, that structure's gap is zero in r²SCAN.", "Weak moments appear on a coarse mesh of k-points, but not on the finest. That is from parallel spins. Another start keeps up to 0.17 μB on an atom in its final run, but isn't counted as lower."]}, "run_times": {"relaxation_and_ground_state": ["The learned potential PET-OMat, first guess at the structure, which DFT may not use (4 atoms): 9 s on 4 vCPUs (AMD EPYC).", "r²SCAN single point, 13 runs: from 5 s (4 atoms, 605 k-points, light settings) to 32 s (8 atoms, 360 k-points, spin-polarised, light settings) on 4 vCPUs, summing to 2.8 min.", "r²SCAN single point, 2 runs (spin-polarised): 14 s (16 atoms, 242 k-points, light settings) and 30 s (8 atoms, 1,944 k-points) on 16 vCPUs (AMD EPYC).", "r²SCAN relaxation (4 atoms, 720 k-points, spin-polarised, 6 steps): 16 s on 4 vCPUs (AMD EPYC).", "r²SCAN relaxation, 5 runs (4 atoms): from 7 s (3,888 k-points, 6 steps) to 24 s (3,969 k-points, spin-polarised, 5 steps) on 16 vCPUs (AMD EPYC), summing to 90 s.", "r²SCAN single point with band energies (4 atoms, 1,014 k-points, bands at 260 k-points): 13 s on 4 vCPUs (AMD EPYC).", "Together these used 50 vCPU-minutes."]}}